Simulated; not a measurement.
{"series": "Ru in the voids of amorphous equal alloys of Ta", "what_changes": "the other metal", "about": "These values are gathered from the members' own records, and the series may have further members that aren't given here. A pair of members is compared in the methods that have both. The methods disagree on it if two put it in opposite orders, each by more than any stated margin, and it's otherwise too close to tell if one is within that margin. Signs are counted likewise. A percentage is null where the mean size is within the margin. Agreement between methods doesn't show that they're right.", "quantities": [{"quantity": "the mean solution energy of an extra atom that was put into a void, against its element, in eV", "methods_and_checks": ["Plane-wave PAW DFT, on paths that a learned potential proposed, in cells of 100 to 120 atoms that learned potentials quenched. The other methods are single points on them, and PBEsol's and RPBE's are scaled to their own volumes. This missed its check. In 16 scored cases in glasses of metals alone, the main method's mean barrier was on average 48% from the measured activation energy of diffusion (Hahn et al., 1987; Dörner and Mehrer, 1991; Sharma et al., 1994; Faupel et al., 2003; Rigoni et al., 2024), and too low in all, where our mark was 20%. So these single hops' barriers and rates shouldn't be taken for those of long-range diffusion. Changes between guests in one glass were off by a mean of 0.18 eV, or 65% of their measured size, and 8 of the 8 over 0.3 eV had the right sign. Ag's mean barrier in CuZr was 32% over a doubtful measurement that we had set aside beforehand. No solution energy was checked. Sites differ, so in nitrides and carbides a case's mean solution energy has a standard error of about 0.24 eV (34% of its typical size), and its mean barrier one of 0.23 eV (18%). In other hosts those are 0.16 eV (26%) and 0.18 eV (16%)."], "members": [{"member": "amorphous Co₅₀Ta₅₀"}, {"member": "amorphous Ni₅₀Ta₅₀", "note": "In 6 of 6 places it took a host atom's site.", "r²SCAN": -0.17, "PBEsol": -0.06, "RPBE": -0.1}, {"member": "amorphous Cu₅₀Ta₅₀", "note": "In 5 of 6 places it took a host atom's site. Its record has doubts on 1 of 6 places.", "r²SCAN": 0.09, "PBEsol": 0.22, "RPBE": 0.17}, {"member": "amorphous Ru₅₀Ta₅₀", "note": "In 3 of 6 places it took a host atom's site.", "r²SCAN": 0.18, "PBEsol": 0.23, "RPBE": 0.17}]}, {"quantity": "the mean barrier of the lowest single hop that was found from where it came to rest, in eV", "methods_and_checks": ["Plane-wave PAW DFT, on paths that a learned potential proposed, in cells of 100 to 120 atoms that learned potentials quenched. The other methods are single points on them, and PBEsol's and RPBE's are scaled to their own volumes. This missed its check. In 16 scored cases in glasses of metals alone, the main method's mean barrier was on average 48% from the measured activation energy of diffusion (Hahn et al., 1987; Dörner and Mehrer, 1991; Sharma et al., 1994; Faupel et al., 2003; Rigoni et al., 2024), and too low in all, where our mark was 20%. So these single hops' barriers and rates shouldn't be taken for those of long-range diffusion. Changes between guests in one glass were off by a mean of 0.18 eV, or 65% of their measured size, and 8 of the 8 over 0.3 eV had the right sign. Ag's mean barrier in CuZr was 32% over a doubtful measurement that we had set aside beforehand. No solution energy was checked. Sites differ, so in nitrides and carbides a case's mean solution energy has a standard error of about 0.24 eV (34% of its typical size), and its mean barrier one of 0.23 eV (18%). In other hosts those are 0.16 eV (26%) and 0.18 eV (16%)."], "members": [{"member": "amorphous Co₅₀Ta₅₀"}, {"member": "amorphous Ni₅₀Ta₅₀", "note": "In 6 of 6 places it took a host atom's site.", "PBEsol": 1.65, "RPBE": 1.48}, {"member": "amorphous Cu₅₀Ta₅₀", "note": "In 5 of 6 places it took a host atom's site. Its record has doubts on 1 of 6 places.", "r²SCAN": 1.07, "PBEsol": 1.04, "RPBE": 0.87}, {"member": "amorphous Ru₅₀Ta₅₀", "note": "In 3 of 6 places it took a host atom's site.", "r²SCAN": 1.27, "PBEsol": 1.26, "RPBE": 1.2}]}, {"quantity": "the mean energy at that hop's top, against the guest's element, in eV", "methods_and_checks": ["Plane-wave PAW DFT, on paths that a learned potential proposed, in cells of 100 to 120 atoms that learned potentials quenched. The other methods are single points on them, and PBEsol's and RPBE's are scaled to their own volumes. This missed its check. In 16 scored cases in glasses of metals alone, the main method's mean barrier was on average 48% from the measured activation energy of diffusion (Hahn et al., 1987; Dörner and Mehrer, 1991; Sharma et al., 1994; Faupel et al., 2003; Rigoni et al., 2024), and too low in all, where our mark was 20%. So these single hops' barriers and rates shouldn't be taken for those of long-range diffusion. Changes between guests in one glass were off by a mean of 0.18 eV, or 65% of their measured size, and 8 of the 8 over 0.3 eV had the right sign. Ag's mean barrier in CuZr was 32% over a doubtful measurement that we had set aside beforehand. No solution energy was checked. Sites differ, so in nitrides and carbides a case's mean solution energy has a standard error of about 0.24 eV (34% of its typical size), and its mean barrier one of 0.23 eV (18%). In other hosts those are 0.16 eV (26%) and 0.18 eV (16%)."]}]}